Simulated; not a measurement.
{"formula": "PrFe4B4", "space_group": "P4_2/n", "property": "Bader charges", "method": {"name": "r²SCAN, with Bader's analysis of the density", "program": "our DFT code", "known_error": "In our tests on ten compounds of lanthanides with 4f in the core, our DFT code's charge on the lanthanide was 0.03 to 0.08 e higher than VASP's, and no other element's differed by more."}, "notes": ["A Bader charge is not an oxidation state: in a salt it's usually smaller, and in an alloy it also counts how the atoms share the space.", "Our own script averages the atoms' charges, and gives any maximum of the density on a bond between two like atoms of a non-metal or metalloid to those atoms.", "Electrons between the atoms, as in an electride, count as an atom's unless the density has a maximum there.", "The remaining notes are on the crystal's structure and ground state.", "Pr is calculated as trivalent, with its 4f electrons held in the core, so their moment and levels are left out. Its PAW file is pslibrary's, regenerated with an added f projector that was set by agreement with VASP.", "r²SCAN puts the magnetic metals Cr, Fe and Co too low in energy beside many of their compounds, so one that has been made can seem unstable, most of all where that element is among its competing phases.", "r²SCAN can give a metal moments that are too large, or that the real one lacks, and can choose the wrong order."], "values": {"mean_charges_e": {"Pr": 1.61, "Fe": 0.29, "B": -0.69}, "mean_basin_volumes_Å3": {"Pr": 17.9, "Fe": 10.5, "B": 9.7}}, "structure": {"origin_choice": 2, "cell": {"a": 7.146, "c": 3.865}, "sites": [["Pr", "2a", 0.25, 0.25, 0.25], ["Fe", "8g", 0.1153, 0.6338, 0.1356], ["B", "8g", 0.0504, 0.9174, 0.1393]], "relaxed_in": "r²SCAN", "starting_structure": "a calculated one from the Materials Project"}, "ground_state": {"method": "r²SCAN", "program": "our DFT code", "energy_above_hull_meV_per_atom": 53, "magnetic_order_without_4f_moments": "antiferromagnetic"}, "run_times": {"this_property": ["Our DFT code, r²SCAN single point with Bader charges (36 atoms, 256 k-points, spin-polarised): 89 s on 16 vCPUs (AMD EPYC)."]}}